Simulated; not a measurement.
{"material": "amorphous Mg₀.₆Al₀.₄O₁.₂ on monolayer MoS₂", "family": "amorphous insulators on monolayer channels", "design": {"channel": "MoS2", "host": "Mg", "guest": "Al", "share": 0.4, "nitrogen": 0}, "what": "one cell of amorphous Mg₀.₆Al₀.₄O₁.₂", "formula": "Al24Mg36O72", "method": "Quenched from the melt with the learned potential PET-MAD, which also gave the vibrations, and relaxed with its cell in r²SCAN (our DFT code). The gap with vibrations is from one snapshot, so its difference from the gap at rest is noisy. A gap is at Γ. It passes over one filled level for every 20 anions, and up to as many empty ones that are spread over fewer than ten atoms. The optical permittivity is from r²SCAN in VASP.", "check_against_measurements": {"summary": "This method failed its check, against 20 barriers for holes by photoemission on MoS₂ and WS₂ of one or more layers. A change of insulator was 1.31 eV off (root mean square), where 0.5 was allowed and predicting no change gives 1.28. The values were 1.0 eV off, and the worst, one each of TiO₂ and ZnO, 2.5 eV. Three changes of channel on silica were 0.95 eV off, against 0.57. Six conduction edges by internal photoemission were from 0.4 eV too low to 1.4 eV too high. These figures are from before hydrogen was tethered to the anions in the melt. The channel's gap, which the barrier for electrons subtracts, is unchecked, as are the density, the permittivity and the bonds.", "properties": {}}, "caveats": ["By our own rule, a cell is partly crystallised if its cations' strongest Bragg peak is over half a perfect crystal's. Glassy ones have 0.15 to 0.4 of it, and some lie between.", "The hybrid's gaps of these glasses can miss those of real films by about 2 eV either way. Silica's is 9.9 eV against a measured 8.9 (Afanas'ev and Stesmans, 2000)."], "quench_ps": 14.7, "partly_crystallised": false, "density_g_cm3": 2.844, "optical_permittivity_zz": 2.712, "gap_ev": {"r2scan": 3.827, "hse06": 4.848, "dielectric_dependent_pbe0": 6.719, "dielectric_dependent_pbe0_with_vibrations": 6.356}, "cations": {"Al": {"anions_around": 4.125, "median_bond_angstrom": 1.771}, "Mg": {"anions_around": 4.611, "median_bond_angstrom": 2.028}}, "largest_force_left_ev_angstrom": 0.033, "structure_from_learned_potential": {"lattice_angstrom": [[11.688, 0.0, 0.0], [0.0, 11.688, 0.0], [0.0, 0.0, 11.688]], "sites_fractional": [["Mg", 0.7905, 0.8434, 0.623], ["O", 0.9435, 0.6081, 0.1356], ["Al", 0.0467, 0.6684, 0.0469], ["O", 0.3444, 0.4989, 0.8738], ["O", 0.6109, 0.3585, 0.9937], ["O", 0.8851, 0.9195, 0.7683], ["Mg", 0.42, 0.0637, 0.8511], ["O", 0.2214, 0.7812, 0.4061], ["O", 0.8831, 0.9583, 0.5095], ["Al", 0.352, 0.0312, 0.5841], ["Mg", 0.6066, 0.0042, 0.7107], ["O", 0.793, 0.5035, 0.4137], ["Al", 0.2728, 0.857, 0.7808], ["Mg", 0.8261, 0.7814, 0.8695], ["Mg", 0.681, 0.1111, 0.2477], ["Al", 0.073, 0.5018, 0.6304], ["Al", 0.4746, 0.2395, 0.6564], ["O", 0.125, 0.8709, 0.791], ["O", 0.9724, 0.6892, 0.3977], ["Mg", 0.2828, 0.3891, 0.7518], ["O", 0.8035, 0.2786, 0.5507], ["Al", 0.1438, 0.2215, 0.2623], ["Al", 0.6215, 0.9453, 0.0021], ["Al", 0.3989, 0.598, 0.7569], ["Al", 0.1197, 0.6663, 0.4147], ["O", 0.2833, 0.9086, 0.6391], ["O", 0.838, 0.325, 0.798], ["Mg", 0.5137, 0.3579, 0.3828], ["O", 0.3345, 0.9171, 0.2172], ["O", 0.4878, 0.6897, 0.8513], ["O", 0.1241, 0.2533, 0.9362], ["Al", 0.8856, 0.4719, 0.135], ["O", 0.3996, 0.978, 0.4521], ["O", 0.9186, 0.3821, 0.2546], ["Mg", 0.0395, 0.4228, 0.3628], ["O", 0.4106, 0.6781, 0.5119], ["O", 0.7477, 0.104, 0.7046], ["O", 0.6088, 0.3018, 0.6834], ["O", 0.3083, 0.7129, 0.0128], ["Mg", 0.6845, 0.5411, 0.2901], ["Al", 0.287, 0.565, 0.997], ["Mg", 0.8986, 0.0449, 0.6485], ["Mg", 0.5799, 0.7162, 0.5581], ["O", 0.0004, 0.5663, 0.7444], ["O", 0.2514, 0.0778, 0.8164], ["Mg", 0.2654, 0.7398, 0.5778], ["Mg", 0.2684, 0.7646, 0.1709], ["Mg", 0.6454, 0.337, 0.1677], ["O", 0.5371, 0.5936, 0.0488], ["O", 0.8562, 0.1326, 0.3351], ["O", 0.2732, 0.1456, 0.2868], ["O", 0.3423, 0.4348, 0.3841], ["O", 0.3779, 0.1682, 0.9981], ["O", 0.024, 0.1437, 0.6793], ["Mg", 0.0912, 0.9454, 0.1593], ["Al", 0.8391, 0.4249, 0.5318], ["Mg", 0.1515, 0.0357, 0.6939], ["O", 0.3547, 0.4966, 0.6447], ["O", 0.3999, 0.2765, 0.7814], ["O", 0.1332, 0.3714, 0.6841], ["O", 0.5947, 0.0312, 0.8807], ["Mg", 0.6154, 0.4599, 0.6246], ["O", 0.7369, 0.4835, 0.133], ["Mg", 0.3268, 0.0716, 0.1432], ["O", 0.7665, 0.689, 0.2885], ["Mg", 0.4636, 0.3074, 0.9309], ["Al", 0.2544, 0.4633, 0.2617], ["Mg", 0.9977, 0.2485, 0.8118], ["O", 0.7598, 0.8967, 0.9692], ["Mg", 0.097, 0.2484, 0.5698], ["Mg", 0.9311, 0.7393, 0.2409], ["O", 0.0769, 0.9925, 0.3245], ["O", 0.1243, 0.2775, 0.4039], ["Al", 0.5489, 0.9513, 0.4569], ["O", 0.099, 0.7725, 0.1488], ["O", 0.9715, 0.9666, 0.0489], ["O", 0.1736, 0.3551, 0.1933], ["O", 0.2778, 0.704, 0.7495], ["O", 0.5497, 0.5964, 0.6866], ["O", 0.7186, 0.5698, 0.8881], ["O", 0.5482, 0.49, 0.4789], ["O", 0.9841, 0.737, 0.9256], ["Mg", 0.7287, 0.1811, 0.442], ["O", 0.5426, 0.4625, 0.2442], ["Al", 0.4278, 0.779, 0.9514], ["Al", 0.7516, 0.2572, 0.6937], ["Al", 0.9313, 0.9964, 0.3697], ["Mg", 0.852, 0.4962, 0.7926], ["O", 0.7746, 0.4925, 0.6459], ["O", 0.1439, 0.6189, 0.5584], ["O", 0.9286, 0.3952, 0.0143], ["O", 0.9882, 0.4357, 0.5225], ["O", 0.8987, 0.1469, 0.9162], ["Al", 0.8299, 0.6483, 0.4224], ["Mg", 0.5019, 0.8539, 0.2021], ["O", 0.655, 0.0357, 0.4007], ["Al", 0.6489, 0.5074, 0.0087], ["O", 0.4639, 0.0842, 0.6738], ["O", 0.6506, 0.9899, 0.1444], ["Al", 0.233, 0.1483, 0.9448], ["O", 0.0225, 0.1861, 0.1808], ["O", 0.4146, 0.6966, 0.2356], ["O", 0.5229, 0.8432, 0.0417], ["Al", 0.6262, 0.6562, 0.8007], ["Mg", 0.7254, 0.8411, 0.3571], ["O", 0.441, 0.2605, 0.5124], ["O", 0.8638, 0.8982, 0.2705], ["Al", 0.8902, 0.2355, 0.2284], ["O", 0.3803, 0.8976, 0.8722], ["O", 0.7143, 0.7624, 0.7525], ["Mg", 0.0903, 0.6963, 0.7938], ["O", 0.7452, 0.7368, 0.5058], ["O", 0.2353, 0.1232, 0.5581], ["Mg", 0.0076, 0.9068, 0.898], ["Mg", 0.0954, 0.3853, 0.0389], ["Mg", 0.2953, 0.2357, 0.4369], ["Mg", 0.0192, 0.1262, 0.028], ["Mg", 0.2434, 0.9765, 0.3597], ["O", 0.5542, 0.8332, 0.3613], ["Mg", 0.8228, 0.9472, 0.1157], ["O", 0.5949, 0.8923, 0.589], ["Al", 0.4639, 0.5689, 0.1733], ["O", 0.7739, 0.2207, 0.1318], ["O", 0.6339, 0.2576, 0.3178], ["Mg", 0.8082, 0.2811, 0.9694], ["Al", 0.4035, 0.5236, 0.5035], ["O", 0.1368, 0.5528, 0.0008], ["O", 0.1473, 0.5509, 0.3205], ["O", 0.1819, 0.0595, 0.058], ["Mg", 0.7915, 0.0335, 0.8599], ["O", 0.3289, 0.5081, 0.1347], ["Mg", 0.3917, 0.7741, 0.3802]]}, "structure_after_r2scan": {"lattice_angstrom": [[11.799, -0.111, -0.035], [-0.111, 11.25, 0.372], [-0.035, 0.372, 11.775]], "sites_fractional": [["Mg", 0.7473, 0.875, 0.5981], ["O", 0.9521, 0.6123, 0.1487], ["Al", 0.0553, 0.6669, 0.0553], ["O", 0.346, 0.4735, 0.879], ["O", 0.5935, 0.3872, 0.9924], ["O", 0.9044, 0.9153, 0.7935], ["Mg", 0.4284, 0.0804, 0.8534], ["O", 0.2064, 0.8011, 0.41], ["O", 0.8854, 0.9684, 0.5126], ["Al", 0.3542, 0.0319, 0.5886], ["Mg", 0.5668, 0.9378, 0.7412], ["O", 0.7868, 0.5094, 0.4135], ["Al", 0.2945, 0.8306, 0.7883], ["Mg", 0.8222, 0.7778, 0.8768], ["Mg", 0.681, 0.1128, 0.2479], ["Al", 0.072, 0.4985, 0.6294], ["Al", 0.4828, 0.2343, 0.6578], ["O", 0.1513, 0.8421, 0.8247], ["O", 0.9671, 0.6951, 0.3942], ["Mg", 0.2832, 0.3684, 0.7506], ["O", 0.7986, 0.2805, 0.5491], ["Al", 0.1285, 0.2035, 0.2739], ["Al", 0.6191, 0.9504, 0.0117], ["Al", 0.4117, 0.5818, 0.7486], ["Al", 0.1141, 0.6718, 0.4133], ["O", 0.2783, 0.9064, 0.649], ["O", 0.8379, 0.3179, 0.792], ["Mg", 0.5174, 0.3594, 0.3808], ["O", 0.339, 0.923, 0.2264], ["O", 0.5062, 0.6487, 0.8525], ["O", 0.1233, 0.25, 0.9364], ["Al", 0.8801, 0.4812, 0.128], ["O", 0.3931, 0.9878, 0.4546], ["O", 0.9074, 0.3889, 0.2521], ["Mg", 0.034, 0.4215, 0.3589], ["O", 0.3904, 0.6726, 0.4963], ["O", 0.7577, 0.0871, 0.6979], ["O", 0.6147, 0.3016, 0.682], ["O", 0.3234, 0.7067, 0.9865], ["Mg", 0.6871, 0.5464, 0.2821], ["Al", 0.2867, 0.5542, 0.9896], ["Mg", 0.9123, 0.0283, 0.6606], ["Mg", 0.5628, 0.7074, 0.5159], ["O", 0.0049, 0.5552, 0.7453], ["O", 0.2601, 0.0646, 0.8432], ["Mg", 0.2615, 0.7407, 0.5773], ["Mg", 0.2913, 0.7868, 0.1283], ["Mg", 0.6385, 0.3462, 0.1586], ["O", 0.546, 0.633, 0.0547], ["O", 0.8512, 0.1397, 0.3324], ["O", 0.2721, 0.1538, 0.2973], ["O", 0.3377, 0.4279, 0.3826], ["O", 0.376, 0.1822, 0.0114], ["O", 0.0354, 0.1308, 0.6938], ["Mg", 0.0986, 0.9394, 0.1708], ["Al", 0.8409, 0.4304, 0.5326], ["Mg", 0.167, 0.0269, 0.7154], ["O", 0.3719, 0.4752, 0.6452], ["O", 0.4101, 0.2611, 0.7854], ["O", 0.1346, 0.3635, 0.6833], ["O", 0.5983, 0.0427, 0.8887], ["Mg", 0.6218, 0.4654, 0.6114], ["O", 0.7345, 0.5019, 0.1226], ["Mg", 0.3297, 0.0898, 0.1594], ["O", 0.7597, 0.703, 0.2831], ["Mg", 0.4508, 0.3289, 0.9311], ["Al", 0.2482, 0.4657, 0.2608], ["Mg", 1.0, 0.2437, 0.8102], ["O", 0.7515, 0.8897, 0.9818], ["Mg", 0.1011, 0.2387, 0.5743], ["Mg", 0.9182, 0.7449, 0.2378], ["O", 0.0773, 0.0255, 0.3221], ["O", 0.1108, 0.2681, 0.4086], ["Al", 0.5363, 0.9499, 0.4546], ["O", 0.1274, 0.773, 0.135], ["O", 0.9798, 0.9499, 0.0584], ["O", 0.1621, 0.3559, 0.2026], ["O", 0.2967, 0.683, 0.7406], ["O", 0.5567, 0.608, 0.6661], ["O", 0.7304, 0.593, 0.8779], ["O", 0.545, 0.5035, 0.4681], ["O", 0.9765, 0.7206, 0.9355], ["Mg", 0.7312, 0.1773, 0.4429], ["O", 0.5439, 0.468, 0.2385], ["Al", 0.4641, 0.7509, 0.9513], ["Al", 0.7518, 0.244, 0.6911], ["Al", 0.9313, 0.0067, 0.3719], ["Mg", 0.8538, 0.4957, 0.7891], ["O", 0.7796, 0.5062, 0.6407], ["O", 0.1439, 0.6174, 0.5548], ["O", 0.9216, 0.4047, 0.011], ["O", 0.9875, 0.4382, 0.5208], ["O", 0.8948, 0.1388, 0.9276], ["Al", 0.8225, 0.6602, 0.4224], ["Mg", 0.503, 0.861, 0.2043], ["O", 0.6568, 0.0247, 0.4007], ["Al", 0.6457, 0.5352, 0.9995], ["O", 0.4666, 0.0743, 0.6786], ["O", 0.6499, 0.9776, 0.1588], ["Al", 0.2366, 0.1476, 0.958], ["O", 0.0131, 0.1994, 0.1682], ["O", 0.4068, 0.7004, 0.2258], ["O", 0.4992, 0.8632, 0.0426], ["Al", 0.6341, 0.6663, 0.7763], ["Mg", 0.7136, 0.8581, 0.3408], ["O", 0.4467, 0.2605, 0.5139], ["O", 0.869, 0.911, 0.2717], ["Al", 0.8829, 0.2423, 0.2187], ["O", 0.4307, 0.8701, 0.8358], ["O", 0.6954, 0.8072, 0.7596], ["Mg", 0.0901, 0.672, 0.822], ["O", 0.735, 0.7495, 0.4955], ["O", 0.2414, 0.1321, 0.5722], ["Mg", 0.0214, 0.8905, 0.9105], ["Mg", 0.0841, 0.3717, 0.0488], ["Mg", 0.2958, 0.2457, 0.4382], ["Mg", 0.0217, 0.1184, 0.0301], ["Mg", 0.2413, 0.9815, 0.3682], ["O", 0.5403, 0.8279, 0.3649], ["Mg", 0.8275, 0.9562, 0.1118], ["O", 0.573, 0.8812, 0.5851], ["Al", 0.4616, 0.5757, 0.169], ["O", 0.764, 0.225, 0.1264], ["O", 0.6313, 0.2579, 0.314], ["Mg", 0.8122, 0.2782, 0.9649], ["Al", 0.398, 0.5155, 0.4984], ["O", 0.1377, 0.5532, 0.9934], ["O", 0.1483, 0.5569, 0.3224], ["O", 0.1842, 0.0633, 0.0787], ["Mg", 0.7898, 0.0243, 0.8568], ["O", 0.331, 0.5039, 0.1314], ["Mg", 0.3667, 0.777, 0.3622]]}, "run_times": ["r²SCAN and HSE06 on the channel in our DFT code, 2 runs (3 to 12 atoms): 8 to 30 s each on 16 vCPUs (AMD EPYC, Intel Xeon).", "melt, quench and vibrations of the glass with PET-MAD, 6 runs (132 atoms): 1,480 to 3,333 s each on 4 vCPUs (AMD EPYC, Intel Xeon).", "r²SCAN relaxation of the glass in our DFT code, 6 runs (132 atoms): 103 to 296 s each on 16 vCPUs (AMD EPYC).", "levels of the glass in our DFT code, once with HSE06 and twice with dielectric-dependent PBE0, 6 runs (132 atoms): 271 to 443 s each on 16 vCPUs (AMD EPYC).", "melt and quench of the film with PET-MAD, 16 runs (155 atoms): 2,309 to 3,369 s each on 4 vCPUs (AMD EPYC).", "relaxation of the sheet on the film with PET-MAD and D3, 16 runs (191 atoms): 580 to 854 s each on 4 vCPUs (AMD EPYC).", "r²SCAN+rVV10 relaxation of the stack in our DFT code, 16 runs (191 atoms): 63 to 221 s each on 16 vCPUs (AMD EPYC, Intel Xeon)."]}